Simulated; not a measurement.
{"film": "amorphous Si₂N₂O", "guest": "V", "charge": "+1", "method": "Plane-wave PAW DFT in our DFT code, at Γ, in fixed periodic cells with one added atom of the guest. Many starts were proposed by a learned potential, and r²SCAN found every structure here, with a cutoff of 330 eV, coarse grids and a held total spin. Energies are single points at those structures, with a free spin and the program's search for lower electronic states, in r²SCAN, r²SCAN+rVV10 and PBEsol at 570 eV, and in HSE06 and DD-PBE0 at 510 eV. (The cutoffs are smooth, and the program's warnings quote their upper ends, 10% higher.) Another method may prefer another site, spin or path than r²SCAN's. DD-PBE0 is PBE0 with 1/ε∞ of exact exchange, here 0.3. A full shell with a wide gap was tested for a magnetic state only in r²SCAN. There is no spin–orbit coupling, and no thermal or zero-point term. A cell's highest filled and lowest empty Kohn–Sham levels are given where they lie at the guest, shifted for its images, which can put them outside the gap.", "cells": "The film is modelled by 6 periodic cells, with no surface, which were chosen from 32 for a low energy, a wide gap and few dangling bonds. First the learned potential PET-MAD-S 1.6 quenched 1 from the melt at a median rate of about 60 K/ps, with springs to keep hot anions from pairing; learned NEP potentials quenched 5 from the melt at a median rate of about 4 K/ps and a chosen density, with springs against gas molecules, and the learned PET-MAD-S 1.6 annealed those. r²SCAN, in an earlier build of our DFT code, then aged each by keeping whichever of over 100 local disturbances lowered it, and r²SCAN+rVV10 relaxed it to zero stress. This record uses 3 of them.", "check_against_measurements": "This film and charge haven't been checked. In the method's main check, which it missed, singly charged ions' barriers in SiO₂ and As₂Se₃ were about a quarter too low. Six looser comparisons were from 56% too low to 31% too high, and four disputed or doubtful measurements were missed by factors of 2 to 9.", "known_errors": "Cells' barriers scatter by a median 21% of their mean. A missed chain leaves a barrier too high, and a missed site too low. Searched twice as hard from another seed, 11 barriers under 2.8 eV moved by a mean of 7% (37% at worst). Higher ones are usually too high: 11 moved by a mean of 12% (39% at worst), mostly downwards. The RPA, at r²SCAN's structures, differed from 113 full shells' barriers by a mean of 4%, and VASP's r²SCAN from 14 barriers by 1%. In cells four times as large, 9 barriers at charge +1 moved by a mean of 1.4%, and 3 other saddles weren't found again. Real films have rarer and deeper traps, and other defects, than a few small cells do.", "film_alone": {"atoms_in_a_cell": {"N": 44, "O": 22, "Si": 44}, "density_g_per_cm3": 2.84, "r²SCAN_permittivity_at_Γ_as_a_median_of_three_cells": {"static": 6.3, "optical": 3.3}, "gap_at_Γ_eV": {"r²SCAN": 3.74, "r²SCAN+rVV10": 3.68, "PBEsol": 3.19, "HSE06": 4.68, "DD-PBE0": 5.89}, "flaws_summed_over_these_cells": {"O with 3 bonds": 1, "Si with 5 bonds": 1, "N with 4 bonds": 1, "N with 2 bonds": 1}}, "definitions": "A cell's barrier is the highest top on the lowest chain of hops found that takes the guest from its lowest site to a site at least 10 Å away, and counts from the lowest site. The search, in r²SCAN, pulled the guest from the low sites in many directions, ran elastic bands between some of them, converged the saddles that mattered, and relaxed to both sides of each. The other methods were run only at the first site and r²SCAN's one or two highest tops, so they can miss their own highest. It's that atom's own barrier, with no field and no other defect. The charge is the whole cell's, and the barrier has no correction for its images. The film's strain energy is that of its atoms as they stand, with the guest taken away, over the untouched film. Its lasting change compares the last site with the first, each emptied and relaxed. Two of the film's atoms count as bonded up to 0.33 Å over their covalent radii's sum, unless both are Si, Ge, B or P and they share two or more N, O or C neighbours. A bond is listed as broken or made only if their distance also changes by over 0.5 Å, and a metal's contacts with metals, Si or Ge aren't listed.", "this_charge's_mean_energy_over_the_stablest_at_mid-gap_eV": {"r²SCAN": 0.0, "HSE06": 0.0}, "mean_barrier_eV": {"r²SCAN": 3.34, "r²SCAN+rVV10": 3.32, "PBEsol": 2.97, "HSE06": 3.24, "DD-PBE0": 3.28}, "methods_spread_percent_of_r²SCAN's": 11, "methods_agree_on_the_cells'_order": true, "rates": {"about": "log₁₀ of the rate a second of such a move, from each method's mean barrier, with an assumed prefactor of 10¹³ a second, no field, and the film and the charge unchanged. An error of 0.2 eV is 1.5 powers of ten at 400 °C.", "100 °C": {"r²SCAN": -32.1, "r²SCAN+rVV10": -31.8, "PBEsol": -27.1, "HSE06": -30.8, "DD-PBE0": -31.3, "r²SCAN's_slowest_and_fastest_cells": [-39.6, -21.3]}, "400 °C": {"r²SCAN": -12.0, "r²SCAN+rVV10": -11.9, "PBEsol": -9.2, "HSE06": -11.3, "DD-PBE0": -11.6, "r²SCAN's_slowest_and_fastest_cells": [-16.2, -6.0]}}, "by_cell": {"cell 1": {"search": "4 paths that a learned potential proposed, 239 pulls (13 of them drawing together atoms of the film that had lost a bond) and 16 bands met 97 sites and 18 converged saddles, in 7,697 force calls, of which the last 3,937 gained little or nothing.", "barrier_eV": {"r²SCAN": 2.54, "r²SCAN+rVV10": 2.56, "PBEsol": 2.16, "HSE06": 2.49, "DD-PBE0": 2.5}, "r²SCAN": {"lowest_site": {"film's_bonds_changed": {"broken": {"Si–O": 1}}, "neighbours_Å": "O 1.86, N 2.10, O 2.22, N 2.59", "guest's_Bader_charge_e": 1.51, "cell's_moment_μB": 2.0, "guest's_Hirshfeld_moment_μB": 2.29, "highest_filled_level": {"over_the_film's_valence_edge_eV": 0.46, "share_on_the_guest": 0.15}, "lowest_empty_level": {"over_the_film's_valence_edge_eV": 2.21, "share_on_the_guest": 0.65}, "film's_strain_energy_eV": 3.65, "atoms_within_3.6_Å_of_the_guest_xyz": "O 1.27 1.25 0.52; N -2.10 -0.01 0.09; O 0.11 -1.91 1.13; N -1.05 -1.99 -1.28; Si -1.95 1.73 0.06; Si -2.37 -0.83 -1.46; Si 0.85 2.44 1.54; Si -1.09 -2.81 0.35; O -0.51 2.03 2.35; N -1.70 0.10 -2.70; O 1.62 -1.65 -2.21; O 0.91 2.74 -1.89; Si 0.18 -2.28 -2.66; Si -3.38 -1.02 0.72"}, "highest_top": {"distance_from_the_lowest_site_Å": 8.7, "film's_bonds_changed_since_then": {"broken": {"Si–N": 1}, "made": {"Si–O": 1}}, "neighbours_Å": "N 1.99, O 2.05, O 2.06, N 2.11, N 2.71", "guest's_Bader_charge_e": 1.43, "cell's_moment_μB": 2.0, "guest's_Hirshfeld_moment_μB": 1.98, "highest_filled_level": {"over_the_film's_valence_edge_eV": 0.49, "share_on_the_guest": 0.64}, "lowest_empty_level": {"over_the_film's_valence_edge_eV": 1.68, "share_on_the_guest": 0.76}, "film's_strain_energy_eV": 4.38, "atoms_within_3.6_Å_of_the_guest_xyz": "N 0.10 1.53 -1.27; O -0.07 -1.72 1.11; O 1.80 0.12 0.98; N -1.91 -0.29 -0.84; Si -1.58 1.50 -1.05; Si 1.30 1.84 1.05; Si 1.57 -1.48 1.27; N 1.69 -0.76 -1.98; Si 1.23 0.98 -2.38; O -2.05 2.24 0.34; Si -3.15 -1.06 0.14; N 2.38 -2.42 0.18; Si -1.30 -2.48 1.95; O -2.60 -1.53 1.59; Si -2.32 -1.64 -2.13"}, "hops": [{"top_eV": 1.04, "neighbours_at_the_top_Å": "O 2.13, O 2.19, O 2.35, O 2.49", "next_site_eV": 0.39, "neighbours_there_Å": "O 2.17, O 2.23, O 2.27", "guest_moves_Å": 2.6, "film's_largest_move_Å": 1.5, "lesser_sites_passed": 2}, {"top_eV": 1.64, "neighbours_at_the_top_Å": "O 2.06, N 2.17, O 2.32, Si 2.39, N 2.83", "next_site_eV": 1.2, "neighbours_there_Å": "O 2.08, N 2.13, N 2.21, Si 2.31, O 2.31, N 2.48, Si 2.54", "guest_moves_Å": 2.4, "film's_largest_move_Å": 0.3, "lesser_sites_passed": 2}, {"top_eV": 1.59, "neighbours_at_the_top_Å": "N 2.03, N 2.06, O 2.06, Si 2.38, O 2.68", "next_site_eV": 0.96, "neighbours_there_Å": "N 1.97, O 2.15, N 2.22, Si 2.39, N 2.58", "guest_moves_Å": 1.6, "film's_largest_move_Å": 0.3}, {"top_eV": 1.68, "neighbours_at_the_top_Å": "N 1.88, O 2.11, Si 2.35", "next_site_eV": 1.28, "neighbours_there_Å": "N 2.02, O 2.10, O 2.16, N 2.23, O 2.31", "guest_moves_Å": 3.2, "film's_largest_move_Å": 0.2, "lesser_sites_passed": 2}, {"top_eV": 1.39, "neighbours_at_the_top_Å": "O 2.16, N 2.18, N 2.21, O 2.25, O 2.30", "next_site_eV": 0.8, "neighbours_there_Å": "N 2.09, O 2.16, N 2.35, O 2.40", "guest_moves_Å": 1.2, "film's_largest_move_Å": 0.7, "lesser_sites_passed": 1}, {"top_eV": 2.54, "neighbours_at_the_top_Å": "N 1.99, O 2.05, O 2.06, N 2.11, N 2.71", "next_site_eV": 1.67, "neighbours_there_Å": "N 2.10, O 2.14, N 2.15, N 2.18, N 2.63", "guest_moves_Å": 4.5, "film's_largest_move_Å": 0.6, "lesser_sites_passed": 3}], "film's_bonds_changed_at_the_end": {"broken": {"Si–N": 1}, "made": {"Si–O": 1}}, "lasting_change_in_the_film_eV": -1.31}}, "cell 2": {"search": "10 paths that a learned potential proposed, 641 pulls (87 of them drawing together atoms of the film that had lost a bond) and 17 bands met 183 sites and 62 converged saddles, in 21,519 force calls, of which the last 7,444 gained little or nothing.", "barrier_eV": {"r²SCAN": 3.58, "r²SCAN+rVV10": 3.58, "PBEsol": 3.12, "HSE06": 3.0, "DD-PBE0": 2.96}, "r²SCAN": {"lowest_site": {"film's_bonds_changed": {"broken": {"Si–N": 1, "Si–O": 2}, "made": {"Si–Si": 1}}, "neighbours_Å": "O 1.81, O 1.85, N 1.95", "cell's_moment_μB": 2.0, "guest's_Hirshfeld_moment_μB": 1.91, "highest_filled_level": {"over_the_film's_valence_edge_eV": 0.22, "share_on_the_guest": 0.68}, "lowest_empty_level": {"over_the_film's_valence_edge_eV": 1.51, "share_on_the_guest": 0.76}, "film's_strain_energy_eV": 6.41, "atoms_within_3.6_Å_of_the_guest_xyz": "O -0.20 -0.87 1.57; O -0.10 0.27 -1.83; N 1.90 -0.36 -0.21; N -2.77 0.70 -0.75; Si 0.50 -0.76 -2.93; Si 2.62 0.36 -1.56; O 0.58 -2.21 -2.17; Si 2.96 -1.00 0.96; N -1.20 3.11 0.04; Si -0.50 -2.23 2.48; N 2.37 2.13 -1.47; O 2.63 -0.23 2.35"}, "highest_top": {"distance_from_the_lowest_site_Å": 8.7, "film's_bonds_changed_since_then": {"broken": {"Si–Si": 1}, "made": {"Si–N": 1, "Si–O": 2}}, "neighbours_Å": "N 2.15, O 2.18, O 2.28, N 2.32, Si 2.53", "guest's_Bader_charge_e": 1.24, "cell's_moment_μB": 2.0, "guest's_Hirshfeld_moment_μB": 2.23, "highest_filled_level": {"over_the_film's_valence_edge_eV": 0.98, "share_on_the_guest": 0.36}, "lowest_empty_level": {"over_the_film's_valence_edge_eV": 2.17, "share_on_the_guest": 0.59}, "film's_strain_energy_eV": 1.59, "atoms_within_3.6_Å_of_the_guest_xyz": "N 1.38 -1.65 0.16; O 1.95 0.89 0.39; O -2.08 0.34 -0.87; N -1.15 1.31 1.52; Si 0.87 -1.58 -1.78; Si 2.41 -0.61 1.01; Si -2.12 1.71 0.14; N -0.19 -0.95 -3.02; N -0.69 -0.73 3.10; O -1.40 2.89 -0.67; Si -1.99 0.20 2.62; O 2.02 -0.42 2.59; Si 0.87 -3.31 0.31; Si 2.28 2.40 1.07; O -3.07 -0.42 1.62; N 0.34 -3.24 -1.36; Si -0.32 2.59 2.44"}, "hops": [{"top_eV": 1.89, "neighbours_at_the_top_Å": "O 1.97, N 2.05, O 2.51, N 2.58", "next_site_eV": 1.21, "neighbours_there_Å": "O 2.00, N 2.17, N 2.17, N 2.38, O 2.44", "guest_moves_Å": 1.6, "film's_largest_move_Å": 1.0, "lesser_sites_passed": 2}, {"top_eV": 2.51, "neighbours_at_the_top_Å": "O 1.98, N 2.15, O 2.36, N 2.37, N 2.46", "next_site_eV": 1.39, "neighbours_there_Å": "O 1.91, N 2.12, N 2.19, O 2.35", "guest_moves_Å": 0.3, "film's_largest_move_Å": 1.2}, {"top_eV": 1.95, "top_is": "a site with next to no barrier beside it", "neighbours_at_the_top_Å": "O 2.02, N 2.15, O 2.24, N 2.30", "next_site_eV": 1.97, "neighbours_there_Å": "O 1.97, O 2.16, N 2.28, N 2.58, N 2.78", "guest_moves_Å": 2.6, "film's_largest_move_Å": 0.8, "lesser_sites_passed": 4}, {"top_eV": 3.17, "neighbours_at_the_top_Å": "N 2.13, O 2.17, O 2.30, N 2.68", "next_site_eV": 1.52, "neighbours_there_Å": "N 1.96, O 2.12, O 2.25, Si 2.42, N 2.44, O 2.74", "guest_moves_Å": 4.9, "film's_largest_move_Å": 0.7, "lesser_sites_passed": 5}, {"top_eV": 3.27, "neighbours_at_the_top_Å": "N 1.86, O 2.00, Si 2.24, N 2.60, N 2.78", "next_site_eV": 2.42, "neighbours_there_Å": "N 1.96, N 2.16, Si 2.34, O 2.37, N 2.37", "guest_moves_Å": 3.0, "film's_largest_move_Å": 0.9, "lesser_sites_passed": 2}, {"top_eV": 3.58, "neighbours_at_the_top_Å": "N 2.15, O 2.18, O 2.28, N 2.32, Si 2.53", "next_site_eV": 2.66, "neighbours_there_Å": "O 2.33, N 2.40, O 2.54, N 2.56, Si 2.89", "guest_moves_Å": 6.4, "film's_largest_move_Å": 0.6, "lesser_sites_passed": 9}], "film's_bonds_changed_at_the_end": {"broken": {"Si–Si": 1}, "made": {"Si–N": 1, "Si–O": 2}}, "lasting_change_in_the_film_eV": 0.0}}, "cell 3": {"search": "16 paths that a learned potential proposed, 1353 pulls (378 of them drawing together atoms of the film that had lost a bond) and 28 bands met 330 sites and 90 converged saddles, in 34,422 force calls, of which the last 7,287 gained little or nothing. It had gone on from a lower site that was found after it first ended.", "barrier_eV": {"r²SCAN": 3.89, "r²SCAN+rVV10": 3.82, "PBEsol": 3.62, "HSE06": 4.22, "DD-PBE0": 4.39}, "r²SCAN": {"lowest_site": {"film's_bonds_changed": {"broken": {"Si–N": 6, "Si–O": 2}, "made": {"Si–N": 5, "Si–O": 1, "Si–Si": 1}}, "neighbours_Å": "O 1.81, N 1.89, O 2.01, N 2.13, N 2.39", "cell's_moment_μB": 2.0, "guest's_Hirshfeld_moment_μB": 1.72, "highest_filled_level": {"over_the_film's_valence_edge_eV": -0.29, "share_on_the_guest": 0.64}, "lowest_empty_level": {"over_the_film's_valence_edge_eV": 1.45, "share_on_the_guest": 0.74}, "film's_strain_energy_eV": 4.87, "atoms_within_3.6_Å_of_the_guest_xyz": "O 1.55 -0.63 -0.71; N 0.27 -0.63 1.76; O -0.07 2.00 -0.19; N -1.65 -1.17 -0.67; N -1.87 0.72 1.31; Si -2.78 0.05 0.00; Si -1.24 2.31 0.98; Si -1.05 -0.09 2.69; Si 0.78 -2.24 1.88; Si 2.80 -1.36 -0.04; Si -1.85 -0.96 -2.45; Si -1.57 -2.87 -0.12; N -1.08 0.47 -3.09; N -0.32 -3.27 1.01; N -2.95 1.12 -1.37; N -0.18 2.81 2.19; N 2.37 -2.33 1.31"}, "highest_top": {"distance_from_the_lowest_site_Å": 8.5, "film's_bonds_changed_since_then": {"broken": {"Si–N": 3, "Si–Si": 1}, "made": {"Si–N": 2, "Si–O": 1, "Si–Si": 1}}, "neighbours_Å": "N 1.84, N 2.21, N 2.49, N 2.69", "guest's_Bader_charge_e": 1.63, "cell's_moment_μB": 2.0, "guest's_Hirshfeld_moment_μB": 2.22, "lowest_empty_level": {"over_the_film's_valence_edge_eV": -0.64, "share_on_the_guest": 0.5}, "film's_strain_energy_eV": 5.71, "atoms_within_3.6_Å_of_the_guest_xyz": "N 0.22 1.81 -0.22; N 1.30 -0.47 -1.72; N -1.16 1.11 1.90; N 2.67 -0.20 0.31; Si -0.82 2.54 0.90; Si 2.46 0.90 -1.12; O -1.85 0.61 -2.09; Si 2.33 -1.53 -0.77; O -0.74 -2.88 -0.58; N -3.06 0.17 0.12; Si 1.04 2.72 -1.43; Si -2.89 1.43 -1.06; Si -2.85 0.61 1.77; O 1.78 -2.94 -0.23; N -0.77 -1.86 -2.87; Si 0.75 -1.14 -3.29; N -2.23 2.80 -0.15"}, "hops": [{"top_eV": 3.52, "neighbours_at_the_top_Å": "O 1.87, N 2.12, O 2.12, N 2.18, N 2.79", "next_site_eV": 2.17, "neighbours_there_Å": "O 1.84, O 2.14, O 2.16, N 2.35, N 2.62", "guest_moves_Å": 2.4, "film's_largest_move_Å": 1.6, "lesser_sites_passed": 2}, {"top_eV": 3.89, "neighbours_at_the_top_Å": "O 1.99, N 2.08, N 2.09, N 2.20, Si 2.39, O 2.76", "next_site_eV": 2.63, "neighbours_there_Å": "N 2.16, O 2.19, N 2.20, N 2.24, N 2.27, N 2.69", "guest_moves_Å": 3.7, "film's_largest_move_Å": 1.2, "lesser_sites_passed": 2}, {"top_eV": 3.23, "neighbours_at_the_top_Å": "O 2.19, N 2.20, N 2.21, N 2.24, N 2.27, N 2.66", "next_site_eV": 2.6, "neighbours_there_Å": "N 2.15, O 2.19, N 2.20, N 2.27, N 2.29", "guest_moves_Å": 0.1, "film's_largest_move_Å": 1.3}, {"top_eV": 3.19, "neighbours_at_the_top_Å": "N 2.13, O 2.19, N 2.21, N 2.30, N 2.32, N 2.81", "next_site_eV": 1.33, "neighbours_there_Å": "N 1.86, N 1.98, N 2.18, N 2.48, N 2.72", "guest_moves_Å": 1.9, "film's_largest_move_Å": 0.8, "lesser_sites_passed": 3}, {"top_eV": 3.89, "neighbours_at_the_top_Å": "N 1.84, N 2.21, N 2.49, N 2.69", "next_site_eV": 1.79, "neighbours_there_Å": "N 2.03, O 2.13, N 2.29, N 2.50, O 2.69", "guest_moves_Å": 3.3, "film's_largest_move_Å": 1.7, "lesser_sites_passed": 3}, {"top_eV": 2.74, "neighbours_at_the_top_Å": "N 1.89, O 2.01, N 2.10, N 2.74", "next_site_eV": 1.85, "neighbours_there_Å": "N 1.99, O 2.10, N 2.24, O 2.40, N 2.48", "guest_moves_Å": 2.2, "film's_largest_move_Å": 0.4}], "film's_bonds_changed_at_the_end": {"broken": {"Si–N": 2, "Si–O": 1, "Si–Si": 1}, "made": {"Si–N": 2, "Si–O": 2}}, "lasting_change_in_the_film_eV": -2.85}}}, "doubts": ["Some of these results are doubtful; see the notes after them."], "notes_on_the_results": {"doubts": ["At the highest top in cell 2, the state in PBEsol, HSE06 and DD-PBE0 has a moment of about 4 μB, but the structure was found with 2.", "At the highest top in cell 2, the program questions the state or energy in PBEsol (changed_orbitals).", "At the lowest site in cell 2, the guest binds to or undoes a flaw of the cell's own (Si with 5 bonds), which may hold some of the charge, and may be rarer in a real film.", "At the lowest site in cell 3, the guest binds to or undoes a flaw of the cell's own (N with 2 bonds, N with 4 bonds), which may hold some of the charge, and may be rarer in a real film."]}, "run_times": ["further relaxations at one charge, in r²SCAN at the searches' cutoff, in our DFT code, 3 runs (111 atoms): 147 to 235 s each on one H100.", "a stretch of the search for hops, in r²SCAN at the searches' cutoff, in our DFT code, 10 runs (111 atoms): 601 to 4,218 s each on one H100.", "searches for saddles and their ends with a learned potential, and not DFT, 8 runs (111 atoms): 240 to 360 s each on one shared H100.", "saddles from proposed paths, in r²SCAN at the searches' cutoff, in our DFT code, 4 runs (111 atoms): 146 to 634 s each on one H100.", "bands that could complete a lower chain, in r²SCAN at the searches' cutoff, in our DFT code, 3 runs (111 atoms): 73 to 106 s each on one H100.", "single points in r²SCAN, with the search for lower states, in our DFT code, 12 runs (110 to 111 atoms): 50 to 837 s each on 8 vCPUs (AMD EPYC 9755).", "single points in r²SCAN, then r²SCAN+rVV10, then PBEsol, with the search for lower states, in our DFT code, 7 runs (111 atoms): 206 to 355 s each on 8 vCPUs (AMD EPYC 9755).", "single points in HSE06, then DD-PBE0, with the search for lower states, in our DFT code, 7 runs (111 atoms): 32 to 53 s each on one H100.", "relaxations of the film with the guest taken out, in r²SCAN at the searches' cutoff, in our DFT code, 4 runs (110 atoms): 153 to 234 s each on 4 vCPUs (AMD EPYC 9755)."]}